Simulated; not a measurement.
{"film": "amorphous In–Ga–Zn oxide (In:Ga:Zn = 1:3:2)", "defect": "one H in an oxygen vacancy", "method": "Plane-wave PAW DFT in VASP 6.6.1, with the potentials In_d, Ga_d_GW, Zn, O and H, at 450 eV, in a periodic amorphous cell of about 72 metal atoms, made self-consistent at the one k-point (¼, ¼, ¼). Each run begins with a rough one in PBEsol, which in a charged cell gives a BRMIX warning, as it starts from neutral atoms. Every run is a single point at a structure that r²SCAN relaxed in our DFT code, in a cell that a learned potential had quenched. A defect's structure is a minimum from a search about one site. It needn't be the lowest there, nor its charge the stable one. The cell has one defect for about 100 O, and a uniform background cancels any charge. Its O are matched to the perfect film's by the least movement, which also names any vacant site, and a distance from the defect is from the nearest of that site and its H. r²SCAN and LAK are meta-GGAs, and HSE06 is a screened hybrid. A hyperfine coupling, as ESR or ENDOR sees it, is between the cell's one unpaired electron and a nucleus, with the atoms at rest, scalar relativity and no spin–orbit coupling. It has an isotropic (Fermi contact) part and a dipolar one, and its principal values include both. The core's polarisation is included for O, and left out for the metals. The nuclear g-factors are 5.586 for ¹H, −0.758 for ¹⁷O, 1.231 for ¹¹⁵In, 1.344 for ⁶⁹Ga and 0.350 for ⁶⁷Zn, from PySCF's table. An atom's spin is that within its own sphere, so the atoms' spins add up to less than one, and H's small sphere holds only about 37% of a neutral H atom's. The spread is the share of the atoms over which the spin lies, by the participation ratio of their spins' sizes. The pattern's standard deviation is that in field of all the ESR lines together, resolved splittings included, from the couplings of all the cell's In, Ga and H, taken as those isotopes, over all directions, at a g of 2 and in a much greater field. It isn't one line's width, and where one nucleus gives most of it, ESR may see separate lines. In, Ga and Zn count as bonded to O within 2.65, 2.35 and 2.5 Å, and to H within 2.45, 2.2 and 2.25, and H to O within 1.3.", "film's_making": "The film is modelled by 8 cubic, periodic and stoichiometric cells of 168 atoms, with no surface and no hydrogen of their own. A learned potential cooled each from a melt, at 10 K/ps from 1,900 to 700 K, at no pressure. r²SCAN relaxed the cells to zero pressure, though a cube keeps a shear stress of about 1 GPa, and aged them: it put a vacancy (neutral, and +2) or a proton at each O, or a hydride beside each metal atom, relaxed, undid that and relaxed again, and kept any form that was over 0.04 eV lower with no O–O or metal–metal bond. A wider search can still find lower ones. A sputtered or ALD film isn't made so, and its structure may differ.", "known_errors": "Such a form is almost never the stable one, and many sites have none. Of about 2,100, 99% lay over the mean of the two neighbouring charges in HSE06, and a neutral H atom by 1.7 to 3.2 eV. In eight small radicals in r²SCAN, each element's largest principal values were on average within 3% of those of PySCF with all electrons. In another, whose spin lies in a p orbital of O, r²SCAN's isotropic part there was 50% too large, and HSE06's 4%. At a Zn with spin in its d shell, the core's term that is left out can exceed the isotropic coupling. In six defects' cells in r²SCAN, four k-points moved the largest isotropic coupling by at most 3%, though in three the gap closed, so a larger cell, which wasn't tried, might not hold the electron so. LAK's and HSE06's values are at r²SCAN's structure, and would differ at their own. No second code has repeated a film.", "lab_check": "Against the largest principal values at ten nuclei, of interstitial Zn in ZnSe, H in CaF₂, muonium in MgO and the radicals ZnH, GaO and InO, HSE06's median miss was 5%, with eight within 30%, which passes our bars of 15% and three quarters. r²SCAN's was 5%, and LAK's 6%. But the only Ga and In among them, in GaO and InO, were 46 and 68% too small in HSE06, 30 and 44% in r²SCAN, and 10 and 12% in LAK. We found no measured coupling of a vacancy, or in a film.", "series": "Hyperfine couplings: single H atoms in oxygen vacancies in amorphous In–Ga–Zn oxide (In:Ga:Zn = 1:3:2)", "cell": {"name": "cell 2, site 167", "atoms_with_no_defect": "In12 Ga36 Zn24 O96", "side_Å": 12.81, "film's_density_g/cm³": 5.48}, "charge": "0", "hydrogen_is": "H on metal", "metals_about_the_vacant_site_in_the_perfect_film": "InGaZn", "electrons": "one more than O²⁻, OH⁻, H⁻ and H₂ need", "energy_over_the_mean_of_the_two_neighbouring_charges'_forms_in_HSE06_in_dft,_which_is_positive_if_this_form_is_never_the_stable_one_eV": 1.5, "spin's_spread": {"r²SCAN": 0.054, "LAK": 0.052, "HSE06": 0.046}, "atom_with_the_most_spin_in_its_sphere": {"r²SCAN": "In 4", "LAK": "In 4", "HSE06": "In 4"}, "nuclei,_which_are_any_H_and_the_atoms_with_the_most_spin_or_contact_density": [{"nucleus": "¹H of atom 167", "neighbours_(and_how_many_O_each_metal_has)": "Zn at 1.65 Å (3 O), In at 2.16 Å (4 O); nearest O at 2.81 and 2.87 Å", "spin_in_s,_p_and_d": {"r²SCAN": "0.025 0.001 0.000", "LAK": "0.023 0.001 0.000", "HSE06": "0.024 0.001 0.000"}, "isotropic_coupling_MHz": {"r²SCAN": 98, "LAK": 91, "HSE06": 90}, "principal_values_MHz": {"r²SCAN": [94, 95, 104], "LAK": [88, 89, 98], "HSE06": [86, 87, 97]}}, {"nucleus": "¹¹⁵In of atom 4", "neighbours": "O at 2.12, 2.19, 2.26 and 2.39 Å; H at 2.16 Å; nearest metal Ga at 2.95 Å", "from_the_defect_Å": 2.16, "in_the_perfect_film": "O at 2.08, 2.13, 2.16, 2.22 and 2.24 Å; nearest metal Zn at 3.27 Å", "moved_from_there_Å": 0.17, "spin_in_s,_p_and_d": {"r²SCAN": "0.088 0.066 0.008", "LAK": "0.094 0.072 0.005", "HSE06": "0.105 0.068 0.009"}, "isotropic_coupling_MHz": {"r²SCAN": 2694, "LAK": 2660, "HSE06": 2916}, "principal_values_MHz": {"r²SCAN": [2619, 2619, 2844], "LAK": [2580, 2581, 2820], "HSE06": [2834, 2835, 3079]}}, {"nucleus": "⁶⁹Ga of atom 21", "neighbours": "O at 1.78, 1.81 and 1.83 Å; nearest metal In at 2.95 Å", "from_the_defect_Å": 3.72, "in_the_perfect_film": "O at 1.83, 1.84, 1.85 and 1.89 Å; nearest metal In at 3.07 Å", "moved_from_there_Å": 0.67, "spin_in_s,_p_and_d": {"r²SCAN": "0.029 0.065 0.017", "LAK": "0.029 0.065 0.017", "HSE06": "0.030 0.068 0.018"}, "isotropic_coupling_MHz": {"r²SCAN": 527, "LAK": 527, "HSE06": 526}, "principal_values_MHz": {"r²SCAN": [477, 480, 624], "LAK": [473, 475, 632], "HSE06": [476, 478, 625]}}, {"nucleus": "¹⁷O of atom 128", "neighbours_(and_how_many_O_each_metal_has)": "Zn at 1.99 Å (4 O), Ga at 2.06 Å (5 O), In at 2.22 Å (5 O), In at 2.39 Å (4 O)", "from_the_defect_Å": 3.49, "in_the_perfect_film": "Ga at 2.00 Å (4 O), Zn at 2.03 Å (4 O), In at 2.21 Å (5 O), In at 2.24 Å (5 O)", "moved_from_there_Å": 0.09, "spin_in_s,_p_and_d": {"r²SCAN": "0.005 0.056 0.000", "LAK": "0.005 0.055 0.000", "HSE06": "0.006 0.055 0.000"}, "isotropic_coupling_MHz": {"r²SCAN": -45.5, "LAK": -47.8, "HSE06": -46.7}, "principal_values_MHz": {"r²SCAN": [-34.7, -34.7, -67.0], "LAK": [-37.7, -37.9, -67.8], "HSE06": [-35.6, -35.8, -68.7]}}, {"nucleus": "¹⁷O of atom 158", "neighbours_(and_how_many_O_each_metal_has)": "Ga at 1.78 Å (3 O), Ga at 1.90 Å (5 O), In at 2.35 Å (5 O)", "from_the_defect_Å": 3.76, "in_the_perfect_film": "Ga at 1.84 Å (4 O), Ga at 1.87 Å (4 O), In at 2.24 Å (5 O)", "moved_from_there_Å": 0.27, "spin_in_s,_p_and_d": {"r²SCAN": "0.002 0.052 0.000", "LAK": "0.002 0.054 0.000", "HSE06": "0.002 0.050 0.000"}, "isotropic_coupling_MHz": {"r²SCAN": -17.0, "HSE06": -14.4}, "principal_values_MHz": {"r²SCAN": [-6.1, -6.6, -38.2], "LAK": [-9.2, -9.4, -40.6], "HSE06": [-3.9, -4.4, -35.0]}}, {"nucleus": "⁶⁷Zn of atom 64", "neighbours": "O at 1.92, 1.94 and 2.21 Å; H at 1.65 Å; nearest metal Zn at 2.93 Å", "from_the_defect_Å": 1.65, "in_the_perfect_film": "O at 1.89, 1.93, 2.01 and 2.07 Å; nearest metal Ga at 2.79 Å", "moved_from_there_Å": 0.87, "spin_in_s,_p_and_d": {"r²SCAN": "0.015 0.016 0.005", "LAK": "0.015 0.016 0.004", "HSE06": "0.015 0.015 0.003"}, "isotropic_coupling_MHz": {"r²SCAN": 66.1, "LAK": 63.8, "HSE06": 63.3}, "principal_values_MHz": {"r²SCAN": [62.3, 63.9, 72.2], "LAK": [60.2, 61.5, 69.6], "HSE06": [60.0, 61.0, 68.8]}}, {"nucleus": "⁶⁷Zn of atom 67", "neighbours": "O at 1.90, 1.99, 2.03 and 2.09 Å; nearest metal Ga at 3.03 Å", "from_the_defect_Å": 4.69, "in_the_perfect_film": "O at 1.89, 2.03, 2.04 and 2.08 Å; nearest metal Ga at 3.02 Å", "moved_from_there_Å": 0.08, "spin_in_s,_p_and_d": {"r²SCAN": "0.003 0.003 0.002", "LAK": "0.003 0.003 0.002", "HSE06": "0.003 0.003 0.001"}, "isotropic_coupling_MHz": {"r²SCAN": 14.4, "LAK": 13.6, "HSE06": 12.7}, "principal_values_MHz": {"r²SCAN": [13.4, 13.8, 15.9], "LAK": [12.7, 13.1, 15.2], "HSE06": [11.9, 12.2, 14.0]}}], "ESR_pattern's_standard_deviation_mT": {"whole": {"r²SCAN": 277.5, "LAK": 274.1, "HSE06": 300.2}, "without_the_nucleus_that_adds_most": {"r²SCAN": 21.5, "LAK": 21.5, "HSE06": 21.4}}, "run_times": ["r²SCAN single point with spin, and hyperfine couplings, in VASP (168 atoms): 1,780 s on 16 vCPUs (Intel Xeon).", "LAK single point with spin, and hyperfine couplings, in VASP (168 atoms): 1,672 s on 16 vCPUs (AMD EPYC).", "HSE06 single point with spin, and hyperfine couplings, in VASP (168 atoms): 3,167 s on 32 vCPUs (Intel Xeon)."]}